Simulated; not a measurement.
{"property": "how strain changes a hop's barrier", "host": "wurtzite BeO", "formula": "BeO", "defect": "an interstitial Hf", "symbol": "Hf_i", "method": "Plane-wave PAW DFT in our DFT code, in a supercell of 224 sites with one k-point away from Γ, Gaussian smearing of 0.01 eV and no symmetry, at 0 K and without vibrations, dispersion or spin–orbit coupling. The starts are the lowest form and the highest saddle of the lowest path for long-range travel that a search with elastic bands had found in r²SCAN, without strain and with an older build. r²SCAN relaxed the atoms to 0.005 eV/Å without strain, and to 0.01 at each strain of the series. The saddle, to twice those forces, came from a minimum-mode search that tested its curvature and order once but not its ends, and was mostly followed by relaxations across that mode and our own Newton steps along it. HSE06 and PBEsol each moved the atoms again, without strain. Each method has its own lattice and elastic constants, and its cutoff's middle is 570 eV in r²SCAN, 510 eV in HSE06 and 510 eV in PBEsol. Each relaxed cell was searched for lower electronic states. A strained one starts from the unstrained structure and magnetic order, so another form may come lower under strain. Dipoles come from the stress less the perfect supercell's, averaged over the defect's own symmetry. Charged formation energies have Kumagai and Oba's correction, with r²SCAN's static permittivity and its slope in the strain. Their dipoles take the band edge's own slope, in place of the program's estimated offset. A barrier is a plain difference of energies.", "known_error": "This kind missed its check against measurements. The main methods missed five measured migration volumes, all small, by 93% of their mean size on average. Only one was in a host with a gap, germanium, where r²SCAN has the right sign but over twice the size. No saddle's anisotropy was checked. A migration volume can depend on the supercell's size, mostly in oxides and Ge. In r²SCAN a larger supercell changed 13 of 77 migration volumes by over 10% and 0.5 Å³, with a median of 19% among those. Ten of them were among the 32 in oxides, and two among the five in Ge.", "definitions": "Strain and stress are positive in tension. The conventional cell's a lies along x and its b in the plane of x and y, and tensors are listed as xx, yy, zz, yz, xz and xy. The elastic dipole is minus the formation energy's slope in the strain, with the atoms' chemical potentials fixed. The relaxation volume is that energy's slope in the pressure, where 1 Å³ is 6.24 meV/GPa. It's the crystal's change of volume at a fixed number of sites. An atom's listed neighbours are only its nearest, and may leave out bonds that are over about a tenth longer. A charged defect's values depend on where its electrons go, and have the Fermi level tied to the valence band's top unless they name the conduction band. Where a strain splits either edge, dipoles and slopes take its mean. The barrier is the saddle's energy over the lowest form's, which needn't lie beside it, and leaves out the defect's formation. The migration dipole is the saddle's less the mean over the lowest form's orientations, and a positive migration volume means that pressure raises the barrier. Under biaxial strain the crystal is a film on the named plane with a free face, and under uniaxial stress a bar along the named direction with free sides, both by linear elasticity. Slopes are for the printed orientation under each equivalent plane or direction. The series takes at each sign the one that lowers the energy most, as if the defect could turn, and does so for the form and the saddle separately, so it gives the easiest copy of this hop, which needn't be enough for long-range travel. The barrier's slopes hold only while a strain splits the lowest form's orientations by less than kT.", "notes": ["In its lowest form the added Hf has taken a site of Be, and the atom between the sites is the Be that it ousted.", "Another saddle on the path lay within 0.15 eV of this one, and could become the highest under strain.", "This charge needn't be the stable one at a given Fermi level.", "The series changes the barrier by more than the margin at which the search met another form and another path's top. No such rival was strained, so at the larger strains this needn't be the barrier to travel.", "Without strain, one such path runs only within one plane, or any equivalent one, and the search found none as low that spreads further.", "At a biaxial strain of -2% in r²SCAN, the saddle may have changed its form, as an atom moved 0.28 Å and its energy is 26 meV lower than the stresses account for.", "At a biaxial strain of -1% in r²SCAN, the saddle may have changed its form, as an atom moved 0.24 Å and its energy is 87 meV lower than the stresses account for.", "At a biaxial strain of -1% in r²SCAN, the search took the saddle to another electronic state, 0.04 eV lower.", "At some strains the program doubted the state or energy of the saddle (replaced_spins)."], "host_crystal": {"space_group": "P6_3mc", "a_b_c_Å": {"r²SCAN": [2.691, 2.691, 4.371], "HSE06": [2.684, 2.684, 4.357], "PBEsol": [2.692, 2.692, 4.371]}, "volume_per_atom_Å3": {"r²SCAN": 6.85, "HSE06": 6.8, "PBEsol": 6.86}, "bulk_modulus_GPa": {"r²SCAN": 225, "HSE06": 228, "PBEsol": 217}, "elastic_constants_in_r²SCAN_GPa": {"C11": 462, "C12": 125, "C13": 87, "C33": 501, "C44": 149, "C66": 168}, "band_gap_eV": {"r²SCAN": 8.56, "HSE06": 9.65, "PBEsol": 7.52}, "gap_under_pressure_meV_per_GPa": {"r²SCAN": 49.3, "HSE06": 50.0, "PBEsol": 48.1}}, "lowest_form": {"charge": 2, "net_spin_μB": 0, "structure_in_r²SCAN": {"point_group_within_0.1_Å": "m", "in_words": "One Hf has 3 O at 1.94 to 2.02 Å, 2 O at 2.21 to 2.22 Å, 1 Be at 2.24 Å and 5 Be at 2.60 to 2.69 Å, and lies 0.41 Å from a site of Be, which in the perfect crystal has 4 neighbours at a mean 1.65 Å. One Be lies between the sites, with 3 O at 1.57 to 1.62 Å, 3 Be at 2.02 to 2.03 Å and 1 Hf at 2.24 Å. The host's other largest moves are O by 0.46 Å, O by 0.46 Å and O by 0.36 Å.", "nearest_atoms_Å": ["Be 0.63 0.36 0.85", "Hf -0.63 -0.36 -0.85", "O 1.95 -0.38 1.28", "O 0.65 1.88 1.29", "O -0.69 -0.40 1.37", "O 0.94 -1.45 -1.20", "O -0.79 1.53 -1.20", "O -2.38 -1.38 -1.01", "Be 2.13 1.23 1.90", "Be -0.86 1.24 1.91", "Be 0.65 -1.37 1.90", "Be 2.04 -0.40 -0.54", "Be 0.68 1.96 -0.54", "O -0.71 -0.41 -3.06", "Be -2.22 -1.28 -2.69", "Be 0.78 -1.31 -2.82", "Be -0.74 1.33 -2.83"]}, "Bader_charges_and_volumes_in_r²SCAN": "Hf +1.50 e and 12.7 Å³; Be +1.50 e and 1.8 Å³; the perfect host's Be +1.76 e and 1.4 Å³; the perfect host's O -1.76 e and 12.3 Å³", "elastic_dipole_eV": {"r²SCAN": [31.3, 30.1, 43.4, 0.0, 0.1, 1.0], "HSE06": [31.8, 30.6, 43.0, 0.1, 0.2, 1.0], "PBEsol": [29.5, 28.4, 42.1, 0.1, 0.1, 0.9]}, "relaxation_volume_Å3": {"r²SCAN": 24.9, "HSE06": 24.7, "PBEsol": 24.6}, "relaxation_volume_with_the_Fermi_level_at_the_conduction_band_Å3": {"r²SCAN": 40.7, "HSE06": 40.8, "PBEsol": 40.0}}, "saddle": {"charge": 2, "net_spin_μB": 0, "structure_in_r²SCAN": {"point_group_within_0.1_Å": "1", "in_words": "One Hf lies between the sites, with 6 O at 1.97 to 2.26 Å and 6 Be at 2.24 to 2.58 Å. One Be lies between the sites, with 3 O at 1.50 to 1.58 Å and 1 Be at 2.08 Å. One Be lies between the sites, with 4 O at 1.52 to 1.66 Å and 1 Be at 2.02 Å. A site of Be, which in the perfect crystal has 4 neighbours at a mean 1.65 Å, is empty, with 3 O at 1.69 to 1.80 Å and 1 O at 1.96 Å from its middle. A site of Be, which in the perfect crystal has 4 neighbours at a mean 1.65 Å, is empty, with 2 O at 1.62 Å and 2 O at 1.86 to 1.95 Å from its middle. The host's other largest moves are O by 0.57 Å, Be by 0.43 Å, O by 0.34 Å and O by 0.33 Å.", "nearest_atoms_Å": ["Be 1.73 0.23 -0.98", "Be -2.10 -0.24 0.15", "Hf 0.11 -0.29 0.73", "O -2.73 0.94 -0.52", "O 2.98 1.00 -0.61", "O -1.72 -0.12 1.64", "O -1.37 -1.49 -0.49", "O 0.36 1.06 -0.68", "O 1.61 -1.33 -0.58", "O 1.55 0.16 -2.62", "O 1.65 0.17 1.99", "Be 3.04 1.05 -2.27", "Be -4.14 0.19 0.06", "O 0.07 -2.17 1.67", "Be -0.04 -2.39 -0.04", "Be 0.43 1.15 2.43", "Be 1.68 -1.39 2.41", "Be -1.45 -1.55 2.35"]}, "Bader_charges_and_volumes_in_r²SCAN": "Hf +1.47 e and 12.3 Å³; Be +1.71 e and 1.4 Å³; Be +1.74 e and 1.2 Å³", "elastic_dipole_eV": {"r²SCAN": [49.0, 32.1, 41.6, -1.0, -2.3, 7.9], "HSE06": [48.2, 31.9, 41.9, -0.7, -2.5, 7.6], "PBEsol": [44.8, 29.4, 41.3, -0.8, -2.5, 6.8]}, "relaxation_volume_Å3": {"r²SCAN": 29.2, "HSE06": 28.6, "PBEsol": 28.4}, "relaxation_volume_with_the_Fermi_level_at_the_conduction_band_Å3": {"r²SCAN": 45.0, "HSE06": 44.6, "PBEsol": 43.8}}, "hop": {"largest_moves_between_its_ends": "Be by (-0.8, -0.3, 1.0) Å", "barrier_eV": {"r²SCAN": 2.24, "HSE06": 2.21, "PBEsol": 2.09}, "migration_dipole_eV": {"r²SCAN": [18.3, 1.4, -1.8, -1.0, -2.3, 7.9], "HSE06": [17.1, 0.7, -1.1, -0.7, -2.5, 7.6], "PBEsol": [15.8, 0.5, -0.7, -0.8, -2.5, 6.8]}, "migration_volume_Å3": {"r²SCAN": 4.3, "HSE06": 3.9, "PBEsol": 3.8}, "slopes_of_the_barrier": {"meV_per_%_of_biaxial_strain": {"(0 0 1)": {"r²SCAN": -203, "HSE06": -181, "PBEsol": -166}}, "meV_per_%_of_strain_under_uniaxial_stress": {"[1 0 0]": {"r²SCAN": -182, "HSE06": -170, "PBEsol": -158}, "[1 1 0]": {"r²SCAN": -109, "HSE06": -99, "PBEsol": -87}, "[0 1 0]": {"r²SCAN": 61, "HSE06": 65, "PBEsol": 60}}}, "classical_rates_with_an_assumed_prefactor_of_1e13_per_s": {"at_400_°C": {"log10_of_hops_per_s": {"r²SCAN": -3.8, "HSE06": -3.5, "PBEsol": -2.6}, "factor_at_1_GPa_of_pressure": {"r²SCAN": 0.63, "HSE06": 0.66, "PBEsol": 0.66}, "range_of_the_methods_in_decades": 1.1}}}, "agreement_of_the_methods": "Each of the defect's volumes and slopes has 3 methods. Of the 9 that aren't close to zero, they agree on every sign, and their range is a median 8% of the largest size. A repeat with r²SCAN in VASP gave no value of the migration volume. Its relaxation didn't finish.", "series_in_r²SCAN": {"hydrostatic_pressure": {"volume_change_%": [-1.5, 0.0, 1.5], "pressure_GPa": [3.47, 0.0, -3.27], "lowest_form": {"mean_distance_from_Hf_to_its_3_nearest_O_Å": [1.961, 1.967, 1.972]}, "saddle": {"mean_distance_from_Hf_to_its_4_nearest_O_Å": [2.039, 2.043, 2.046]}, "barrier_eV": [2.328, 2.239, 2.149]}, "biaxial_strain_on_(0 0 1)": {"strain_%": [-2.0, -1.0, 0.0, 1.0, 2.0], "stress_GPa": [-12.19, -5.82, 0.0, 5.32, 10.16], "volume_change_per_unit_strain": 1.65, "lowest_form": {"mean_distance_from_Hf_to_its_3_nearest_O_Å": [1.944, 1.955, 1.967, 1.978, 1.989]}, "saddle": {"mean_distance_from_Hf_to_its_4_nearest_O_Å": [2.048, 2.056, 2.043, 2.045, 2.05]}, "barrier_eV": [2.407, 2.324, 2.239, 2.028, 1.817]}, "uniaxial_stress_along_[1 0 0]_unless_another_is_named": {"strain_%": [-1.0, 0.0, 1.0], "stress_GPa": [-4.33, 0.0, 4.08], "volume_change_per_unit_strain": 0.62, "lowest_form": {"direction": ["[0 1 0]", null, "[1 0 0]"], "mean_distance_from_Hf_to_its_3_nearest_O_Å": [1.962, 1.967, 1.971]}, "saddle": {"direction": ["[0 1 0]", null, "[1 0 0]"], "mean_distance_from_Hf_to_its_4_nearest_O_Å": [2.04, 2.043, 2.04]}, "barrier_eV": [2.192, 2.239, 2.068]}}, "run_times": ["r²SCAN relaxation and search for lower states of the perfect supercell, in our DFT code (224 atoms): 176 s on 8 vCPUs (AMD EPYC).", "r²SCAN relaxation and search for lower states, in our DFT code (225 atoms): 239 s on 8 vCPUs (AMD EPYC 9755).", "r²SCAN relaxations and searches for lower states under strain of the perfect supercell, in our DFT code, 4 runs (224 atoms): 192 to 613 s each on 8 vCPUs (AMD EPYC).", "r²SCAN relaxations and searches for lower states under strain, in our DFT code (225 atoms): 2,047 s on 8 vCPUs (AMD EPYC 9755).", "r²SCAN saddle search and search for lower states, in our DFT code (225 atoms): 1,128 s on 8 vCPUs (AMD EPYC 9755).", "r²SCAN saddle searches and searches for lower states under strain, in our DFT code (225 atoms): 6,024 s on 8 vCPUs (AMD EPYC 9755).", "HSE06 relaxation and search for lower states of the perfect supercell, in our DFT code (224 atoms): 24 s on one H200.", "HSE06 relaxation and search for lower states, in our DFT code (225 atoms): 30 s on one H100.", "HSE06 saddle search and search for lower states, in our DFT code (225 atoms): 76 s on one H100.", "PBEsol relaxation and search for lower states of the perfect supercell, in our DFT code (224 atoms): 72 s on 8 vCPUs (AMD EPYC).", "PBEsol relaxation and search for lower states, in our DFT code (225 atoms): 117 s on 8 vCPUs (AMD EPYC 9755).", "PBEsol saddle search and search for lower states, in our DFT code (225 atoms): 202 s on 8 vCPUs (AMD EPYC 9755)."]}